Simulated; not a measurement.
{"formula": "BaCo3(P2O7)2", "space_group": "P2_1/c", "property": "lattice thermal conductivity", "of": {"temperature_K": 300}, "method": {"name": "the phonons' Boltzmann equation with three-phonon, four-phonon and isotope scattering but none by spins, and wave-like tunnelling between branches, on forces from r²SCAN+U", "program": "The DFT code, phono3py 4.13 and FourPhonon 1.3, with our own scripts for the force constants", "known_error": "In our test of r²SCAN near 300 K on 44 crystals that are bonded in three dimensions, it lay typically 13% above single crystals' measured values and 50% above polycrystals', and one in ten was off by a factor of 2. None of those was a metal or a magnet, or held hydrogen."}, "notes": ["Those differ slightly, which adds to the error of any difference between the runs, and can by itself fail a check.", "The conductivity is a mean over directions, for the perfect lattice as it is at 0 K, whether or not that survives to this temperature.", "The force constants were fitted to the forces in 70 randomly displaced supercells, with Born charges found by perturbation theory with PBEsol+U, on the crystal as relaxed in that, with a U of 3.32 eV on Co.", "The forces are those of the antiferromagnetic state that was calculated, at 0 K. Heat that the spins carry is left out, and so is their scattering of phonons. That scattering would lower the lattice's part, above all where the spins are disordered. In our test at 300 K, MnF₂, MnO and MnTe, and NiO and Fe₂O₃ with a U, came out at 0.7 to 1.4 times their measured conductivities, but Cr₂O₃ at 3.4 times.", "The strongest bonds set the cubic forces' share, which says little of a loosely held atom.", "The carriers' medians are weighted by the heat that each mode carries, and that of the free path needn't be the product of the other two. These medians follow whichever modes still carry the heat, so more scattering can raise them.", "Branches are counted from the lowest at each wavevector.", "The phonons' mesh has 125 wavevectors, and a listed mode's share of the heat is that of all its equivalent wavevectors together. The modes nearest Γ also stand for the longer waves that the mesh misses, so their shares, and those of the lowest frequencies, depend on the mesh.", "Tunnelling between branches is in the conductivity, and is left out of the shares of the heat and of the medians.", "An element's sites are numbered in the order in which the structure lists them.", "The heat capacity and the diffusivity too are the vibrations' alone.", "Wavevectors q are in the reciprocal axes of the conventional cell.", "The remaining notes are on the crystal's structure and ground state.", "In our tests on oxides, the gap in r²SCAN with a U missed measured ones by 0.5 eV on average, and was about as often too wide as too narrow.", "r²SCAN+U can choose the wrong magnetic order, or give one to a crystal that really has none."], "structure": {"cell": {"a": 7.598, "b": 7.847, "c": 9.68, "beta": 112.83}, "sites": [["Ba", "2a", 0, 0, 0], ["Co", "2b", 0.5, 0, 0], ["Co", "4e", 0.3158, 0.123, 0.4739], ["P", "4e", 0.1103, 0.0478, 0.6991], ["P", "4e", 0.3996, 0.703, 0.1964], ["O", "4e", 0.0897, 0.5076, 0.8105], ["O", "4e", 0.1265, 0.165, 0.5812], ["O", "4e", 0.1926, 0.6358, 0.1792], ["O", "4e", 0.2343, 0.1106, 0.8586], ["O", "4e", 0.361, 0.6268, 0.6176], ["O", "4e", 0.4784, 0.5765, 0.1149], ["O", "4e", 0.49, 0.2078, 0.134]], "relaxed_in": "r²SCAN+U (U = 2.3 eV on Co)", "starting_structure": "a measured one from the Crystallography Open Database"}, "values": {"conductivity_W_per_m_K": 2.4, "conductivity_by_axis_W_per_m_K": {"a": 2.7, "b": 2.0, "c": 2.7}, "principal_conductivities_W_per_m_K": [2.0, 2.5, 2.8], "isotopically_pure_conductivity_W_per_m_K": 2.4, "conductivity_in_100_nm_grains_W_per_m_K": 1.9, "conductivity_by_axis_within_one_100_nm_grain_W_per_m_K": {"a": 2.0, "b": 1.6, "c": 2.0}, "frequency_below_which_heat_is_carried_in_100_nm_grains_cm-1": {"50%": 58, "90%": 204}, "percent_of_heat_by_the_lowest_three_branches_in_100_nm_grains": 56, "lattice_thermal_diffusivity_mm2_per_s": 1.1, "isochoric_heat_capacity_MJ_per_m3_K": 2.28, "heat_carriers": {"median_free_path_nm": 34, "median_speed_km_per_s": 2.9, "median_lifetime_ps": 10.0, "percent_of_heat_capacity_that_carries_half_the_heat": 0.44}, "frequency_below_which_heat_is_carried_cm-1": {"50%": 54, "90%": 170}, "percent_of_heat_by_frequency_cm-1": {"0 to 50": 42, "50 to 75": 30, "75 to 100": 8, "100 to 125": 4, "125 to 150": 3, "150 to 175": 3, "175 to 200": 2, "200 to 225": 2, "225 to 250": 1, "over 250": 5}, "percent_of_heat_by_branch": {"1": 21, "2": 28, "3": 18, "4": 3, "5": 5, "6": 3, "7 to 132": 23}, "modes_that_carry_the_most_heat": [{"branch": 3, "at": "q = (0, 0, 1/5)", "equivalent_wavevectors": 2, "frequency_cm-1": 51, "speed_km_per_s": 6.4, "lifetime_ps": 16, "percent_of_heat": 6.3}, {"branch": 3, "at": "q = (1/5, 0, −1/5)", "equivalent_wavevectors": 2, "frequency_cm-1": 58, "speed_km_per_s": 5.6, "lifetime_ps": 10, "percent_of_heat": 3.8}, {"branch": 2, "at": "q = (1/5, 0, −1/5)", "equivalent_wavevectors": 2, "frequency_cm-1": 32, "speed_km_per_s": 3.2, "lifetime_ps": 29, "percent_of_heat": 3.5}, {"branch": 1, "at": "q = (0, 1/5, 1/5)", "equivalent_wavevectors": 4, "frequency_cm-1": 37, "speed_km_per_s": 3.1, "lifetime_ps": 19, "percent_of_heat": 3.5}, {"branch": 3, "at": "q = (1/5, 0, 0)", "equivalent_wavevectors": 2, "frequency_cm-1": 55, "speed_km_per_s": 5.0, "lifetime_ps": 10, "percent_of_heat": 3.0}, {"branch": 2, "at": "q = (0, 1/5, 1/5)", "equivalent_wavevectors": 4, "frequency_cm-1": 39, "speed_km_per_s": 3.2, "lifetime_ps": 15, "percent_of_heat": 3.0}, {"branch": 3, "at": "q = (0, 1/5, 0)", "equivalent_wavevectors": 2, "frequency_cm-1": 46, "speed_km_per_s": 5.1, "lifetime_ps": 9.7, "percent_of_heat": 2.9}, {"branch": 2, "at": "q = (0, 1/5, 0)", "equivalent_wavevectors": 2, "frequency_cm-1": 29, "speed_km_per_s": 3.3, "lifetime_ps": 23, "percent_of_heat": 2.9}], "heat_capacity_weighted_anharmonic_linewidth_percent_of_frequency": 2.0, "cubic_forces_at_classical_thermal_displacements_percent_of_harmonic": 13, "four_phonon_percent_of_heat_carrying_phonons_scattering": 6, "tunnelling_percent_of_conductivity": 16}, "ground_state": {"method": "r²SCAN+U", "program": "dft", "energy_above_hull_meV_per_atom": 0, "magnetic_order": "antiferromagnetic"}, "notes_on_the_results": {"notes": ["The direction of the lowest principal value lies along b.", "The conductivity would be 5% higher without four-phonon scattering, and unchanged in the relaxation-time approximation.", "Our own correction for the longest sound waves, which phono3py's mesh samples poorly, gives 18% of the conductivity.", "The grains' walls are taken to scatter every phonon. The conductivity in grains includes 0.40 W/(m K) of tunnelling, which was calculated again with the walls' scattering added to the modes' widths. The values by axis within one grain include tunnelling.", "Tunnelling isn't calculated again for the mean values without four-phonon scattering and with one isotope of each element, but is held at 0.40 W/(m K).", "By the fitted force constants, the lowest optical mode at Γ is 65 cm⁻¹, with 75% of its kinetic energy on Ba and 12% on O; and the lowest mode of the waves that double the cell, at q = (0, 0, 1/2), is 51 cm⁻¹, moving the atoms mostly along b, with 43% of its kinetic energy on Ba, 23% on O, 21% on Co (18% on Co2) and 12% on P. A mode can be low because its atoms are heavy, so these shares needn't show which atom is held most loosely.", "A separate calculation of its harmonic spectrum, by frozen waves, found no imaginary mode at its own wavevectors."]}, "run_times": {"this_property": ["Drawing of randomly displaced supercells: 7 s on 4 vCPUs (AMD EPYC).", "r²SCAN+U single point, 57 runs (spin-polarised): from 78 s (132 atoms, 2 k-points) to 16 min (220 atoms, 4 k-points) on 16 vCPUs, summing to 5.4 h.", "r²SCAN+U single point, 13 runs (spin-polarised): from 7 s (132 atoms, 4 k-points) to 20 s (220 atoms, 6 k-points) on one H100 GPU, summing to 2.4 min.", "r²SCAN+U single point, 2 runs (132 atoms, spin-polarised): 3.6 min (2 k-points) and 18 min (4 k-points) on 4 vCPUs.", "r²SCAN+U single point, 2 runs (spin-polarised): 2.0 min (176 atoms, 2 k-points) and 2.9 min (132 atoms, 4 k-points) on one H100 GPU.", "PBEsol+U single point, 3 runs (44 atoms, spin-polarised): from 66 s to 3.6 min (both of those: 3×3×3 k-mesh) on 4 vCPUs (Intel Xeon), summing to 7.5 min.", "PBEsol+U search for the lowest filling of the orbitals (44 atoms, 6 k-points, spin-polarised, light settings): 2.1 min on 4 vCPUs (Intel Xeon 6975P-C).", "PBEsol+U relaxation (44 atoms, 3×3×3 k-mesh, spin-polarised, 6 steps): 6 s on one H100 GPU.", "PBEsol+U single point with band energies (44 atoms, 80 k-points, bands at 116 k-points, spin-polarised): 82 s on 16 vCPUs (AMD EPYC).", "PBEsol+U single point with band energies (44 atoms, 80 k-points, bands at 76 k-points, spin-polarised): 6 s on one H100 GPU.", "PBEsol+U DFPT permittivity and Born charges with their ground state (44 atoms, 30 k-points, spin-polarised): 20 min on 16 vCPUs (AMD EPYC).", "phono3py and FourPhonon, phonon Boltzmann transport with three-phonon scattering and randomly sampled four-phonon processes, after a fit of force constants to given forces (44 atoms, 125 three-phonon q-points): 19 min on 16 vCPUs (Intel Xeon).", "Together these used 99 vCPU-hours and 7.5 min of an H100."]}}